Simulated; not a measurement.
{"material": "amorphous SiO₂/largely crystalline HfO₂ with an oxide layer of 75% Sc and 25% C", "family": "dipole layers between amorphous silica and largely crystalline hafnia", "design": {"dopant": "Sc", "codopant": "C", "share": 25}, "added_cations_1e14_per_cm2": {"C": 1.81, "Sc": 5.44}, "method": "Learned potentials made this structure. NEP89 quenched the two films, and PET-MAD relaxed them, and then, with every mass set to 25 u, melted the middle of the stack at 5000 K, held it at 3200 K for 4.5 ps, cooled it to 1400 K in 9 ps and then to 100 K, and relaxed it. r²SCAN at 500 eV (PAW, Γ point, dipole correction) then relaxed it for up to 12 steps, towards 0.12 eV/Å. Atoms tagged 0 stayed where the potentials put them, and those tagged 2 moved as one body. The undoped stacks' and crystalline oxides' values were calculated beforehand in the DFT code, with the same PAW files. A threshold shift is the vacuum step of a blank, which is the same stack with a layer of HfO₂, less this stack's. In trials with C alone, no chain of bonds joined the silica to the hafnia in 12 of 16 cells. The shift of such a cell is that of two separate faces with the oxide between them, and not of a bonded gate stack. About half of the carbon was free CO₂.", "check_against_measurements": "This method missed its check: for six elements, differences between mean shifts were 0.32 V off, where 0.25 was allowed and predicting no change gives 0.44. That supports a large change's direction, and not its size. The other quantities are unchecked. No measured shift was compared for C. Measured with Sc alone, in other stacks: −0.05 V for a whole film of its oxide, with fixed charge taken out (Adachi et al., ECS Transactions 11(4), 157, 2007).", "limits": "There is no silicon channel, gate metal or fixed charge, and the layer was put at the interface by hand. The potentials have no explicit long-range electrostatics. PET-MAD's energies favour large dipoles more than r²SCAN's do, so it probably exaggerates differences between layers. The slab's free faces can set its gap. The melt's height is fixed by an assumed volume for each oxide, which the added thickness mostly repeats.", "note": "This is one small glass. Its step scatters from glass to glass by 0.6 to 1.2 V, depending on the layer, so only the mean of many is a prediction. A state's shares are as the DFT code divides it among the atoms, and another division would give other shares.", "zero_of_the_shifts": "The blank only adds HfO₂ to HfO₂, which should shift nothing, yet its vacuum step lies 0.26 ± 0.05 V from that of the stack with no layer, for an unknown cause. So the zero of these shifts is unsure by about that much, and those from the blank were mostly more negative than the measured ones. This layer's mean shift is negative from the blank and positive from the stack with no layer, so the calculation doesn't show which way it moves a threshold.", "threshold_shift_of_all_cells_V": {"mean": -0.112, "standard_error": 0.085, "cells": 128, "mean_from_the_stack_with_no_layer": 0.152}, "r2SCAN": {"vacuum_step_hafnia_less_silica_eV": -0.845, "slab_gap_eV": 3.973, "highest_filled_state_shares": {"Si": 0.0, "O": 0.93, "Hf": 0.01, "C": 0.0, "Sc": 0.05}, "lowest_empty_state_shares": {"Si": 0.01, "O": 0.25, "Hf": 0.05, "C": 0.01, "Sc": 0.68}, "threshold_shift_V": -0.396, "largest_force_left_eV_per_angstrom": 0.055, "dopants": {"C": {"effective_coordination_number": 1.99, "oxygen_bond_angstrom": 1.161, "share_of_its_oxygens_on_Si": 0.0, "share_of_its_oxygens_on_Hf": 0.25}, "Sc": {"effective_coordination_number": 4.99, "oxygen_bond_angstrom": 2.081, "share_of_its_oxygens_on_Si": 0.32, "share_of_its_oxygens_on_Hf": 0.64}}, "Si_O_Si_bridges": 43, "oxygens_on_one_Si": 10, "O_O_bonds": 0}, "structure_from_the_learned_potentials": {"cell_angstrom": [10.5, 10.5, 29.0], "elements": "Si Si O O O O Si Si O Si Si Si O O Si O O O O O Si Si Si O Si Si O O Si Si O Si O O O O O Si Si O O O O O O O O O O O Si O Si O O O Si O O O Si O O O O O O O O Si Si O O O O O Hf Hf Hf O O O Hf O O O O O Hf O Hf O Hf O O O O Hf O O Hf O Hf Hf Hf O O Hf Hf O Hf O O O O O Hf O O O O O Hf Hf Hf O Hf O Hf O O O O O O Hf O O O O O Hf O Hf O O O C O Sc O O Sc Sc C O Sc Sc O O O Sc O O O", "tags": "111011101000100000101010100111110001000011100110010010100101111001100101112111111212122221212121122212221112112222121112212121122211112222221121111111111111111111111", "positions_angstrom": [[10.486, 0.196, 11.004], [8.103, 1.043, 9.11], [2.02, 5.742, 9.554], [2.651, 1.291, 7.167], [2.344, 8.221, 13.306], [7.486, 9.119, 12.726], [3.696, 8.245, 12.442], [8.625, 1.405, 6.058], [10.32, 7.453, 15.154], [2.862, 2.906, 7.098], [1.826, 6.92, 8.451], [10.411, 3.842, 6.008], [4.857, 9.123, 13.155], [6.499, 3.457, 7.331], [7.624, 4.631, 7.375], [4.256, 3.054, 6.176], [7.015, 5.874, 6.551], [8.949, 10.359, 5.635], [6.224, 0.215, 14.654], [7.37, 8.236, 5.51], [8.492, 8.38, 11.669], [3.783, 0.12, 7.205], [2.692, 4.31, 9.965], [3.461, 9.398, 6.174], [6.294, 9.318, 13.846], [7.291, 8.768, 8.716], [8.755, 1.414, 7.701], [8.83, 6.845, 12.26], [8.712, 5.195, 12.493], [8.102, 3.796, 10.042], [10.119, 4.338, 12.391], [3.949, 5.219, 12.597], [2.096, 7.242, 5.305], [6.136, 8.044, 7.826], [7.091, 1.838, 5.572], [0.948, 4.151, 18.324], [9.135, 4.276, 6.921], [0.604, 6.722, 5.792], [6.324, 7.329, 6.362], [3.176, 3.6, 8.556], [0.021, 1.616, 11.873], [9.872, 9.307, 11.682], [2.565, 5.137, 13.521], [7.843, 4.937, 8.939], [9.776, 2.42, 5.426], [7.754, 8.2, 10.204], [1.602, 8.346, 9.164], [1.421, 3.504, 6.591], [3.222, 7.095, 7.627], [9.364, 0.487, 9.907], [3.409, 7.758, 6.149], [8.639, 8.682, 7.757], [9.921, 7.592, 16.712], [4.869, 7.239, 5.64], [3.486, 8.925, 10.986], [10.0, 7.893, 5.527], [8.78, 8.806, 6.108], [1.489, 0.033, 10.387], [7.026, 10.352, 8.964], [7.385, 2.342, 9.813], [0.135, 3.17, 11.33], [5.025, 4.591, 13.643], [1.615, 3.401, 10.766], [5.224, 0.85, 6.98], [3.758, 9.966, 8.666], [6.998, 2.394, 16.363], [3.847, 4.491, 11.109], [0.204, 5.249, 5.171], [0.657, 6.54, 7.409], [2.605, 9.483, 9.778], [5.748, 2.313, 6.459], [9.671, 3.41, 10.048], [6.23, 0.602, 18.086], [6.343, 2.315, 20.138], [7.95, 2.461, 23.823], [8.843, 6.365, 16.853], [7.366, 5.734, 18.236], [4.742, 4.297, 19.691], [4.866, 7.729, 19.653], [0.624, 7.524, 17.839], [5.314, 1.54, 11.935], [2.7, 5.965, 23.817], [10.283, 7.75, 19.791], [10.391, 2.464, 23.766], [3.773, 9.605, 19.598], [7.952, 5.959, 23.818], [2.693, 9.464, 23.821], [10.345, 7.716, 21.809], [9.096, 7.712, 23.396], [8.642, 4.12, 18.134], [6.509, 9.46, 22.296], [1.021, 2.384, 20.191], [9.097, 0.71, 23.398], [1.001, 6.042, 20.105], [7.622, 4.207, 22.006], [6.506, 5.608, 16.144], [8.976, 9.324, 19.874], [3.843, 0.712, 23.396], [5.095, 0.711, 21.811], [7.624, 0.708, 22.01], [5.339, 1.136, 16.228], [5.096, 7.71, 21.809], [3.843, 7.713, 23.393], [3.846, 4.213, 23.398], [10.285, 0.703, 19.654], [6.255, 9.462, 20.133], [1.253, 0.684, 18.179], [1.26, 5.965, 22.29], [7.629, 9.56, 18.461], [6.208, 6.025, 20.069], [6.51, 5.959, 22.295], [7.623, 7.712, 22.008], [5.095, 4.211, 21.813], [10.347, 0.712, 21.81], [0.999, 9.411, 20.142], [10.392, 5.964, 23.763], [2.169, 5.833, 18.234], [4.251, 9.716, 16.383], [3.767, 1.148, 17.857], [2.373, 7.716, 22.002], [2.375, 0.715, 22.004], [3.46, 7.705, 17.929], [6.509, 2.458, 22.296], [7.586, 2.435, 18.445], [1.257, 9.465, 22.291], [6.294, 7.766, 18.065], [4.915, 0.842, 19.719], [10.387, 9.465, 23.765], [1.26, 2.464, 22.293], [2.698, 2.464, 23.822], [6.154, 4.105, 18.331], [6.563, 8.14, 14.955], [8.934, 6.188, 19.574], [6.973, 2.486, 13.244], [5.134, 9.46, 23.764], [9.097, 4.209, 23.393], [5.14, 2.46, 23.77], [5.142, 5.964, 23.769], [7.945, 9.461, 23.829], [2.374, 4.214, 22.006], [3.67, 6.03, 19.792], [10.025, 4.247, 19.677], [10.346, 4.21, 21.808], [2.796, 9.805, 17.867], [1.869, 5.557, 16.217], [1.865, 0.698, 14.069], [3.833, 6.7, 15.249], [6.134, 2.01, 12.585], [4.581, 2.846, 15.523], [7.913, 6.645, 15.101], [1.535, 9.658, 15.767], [9.058, 2.463, 19.945], [3.54, 4.689, 15.434], [1.78, 6.793, 14.556], [1.705, 10.409, 14.885], [4.287, 6.754, 12.201], [2.26, 2.536, 18.589], [6.443, 3.862, 15.038], [3.477, 4.268, 17.937], [8.766, 0.748, 18.215], [8.946, 8.823, 17.099], [4.949, 7.797, 16.313], [8.066, 5.014, 13.972], [3.749, 2.527, 19.992], [7.692, 4.51, 11.432]]}, "structure_after_r2SCAN": {"cell_angstrom": [10.5, 10.5, 29.0], "elements": "Si Si O O O O Si Si O Si Si Si O O Si O O O O O Si Si Si O Si Si O O Si Si O Si O O O O O Si Si O O O O O O O O O O O Si O Si O O O Si O O O Si O O O O O O O O Si Si O O O O O Hf Hf Hf O O O Hf O O O O O Hf O Hf O Hf O O O O Hf O O Hf O Hf Hf Hf O O Hf Hf O Hf O O O O O Hf O O O O O Hf Hf Hf O Hf O Hf O O O O O O Hf O O O O O Hf O Hf O O O C O Sc O O Sc Sc C O Sc Sc O O O Sc O O O", "tags": "111011101000100000101010100111110001000011100110010010100101111001100101112111111212122221212121122212221112112222121112212121122211112222221121111111111111111111111", "positions_angstrom": [[10.548, 0.185, 10.956], [8.124, 1.027, 9.115], [2.028, 5.745, 9.556], [2.651, 1.291, 7.167], [2.541, 8.192, 13.234], [7.645, 9.165, 12.588], [3.868, 8.22, 12.345], [8.625, 1.405, 6.058], [10.556, 7.387, 14.926], [2.862, 2.906, 7.098], [1.826, 6.92, 8.451], [10.411, 3.842, 6.008], [5.024, 9.145, 12.991], [6.499, 3.457, 7.331], [7.624, 4.631, 7.375], [4.256, 3.054, 6.176], [7.015, 5.874, 6.551], [8.949, 10.359, 5.635], [6.425, 0.224, 14.469], [7.37, 8.236, 5.51], [8.617, 8.358, 11.579], [3.783, 0.12, 7.205], [2.745, 4.327, 9.95], [3.461, 9.398, 6.174], [6.456, 9.324, 13.692], [7.291, 8.768, 8.716], [8.755, 1.414, 7.701], [8.935, 6.838, 12.21], [8.857, 5.187, 12.423], [8.177, 3.785, 10.013], [10.26, 4.348, 12.307], [4.145, 5.208, 12.481], [2.096, 7.242, 5.305], [6.136, 8.044, 7.826], [7.091, 1.838, 5.572], [1.276, 4.104, 18.121], [9.135, 4.276, 6.921], [0.604, 6.722, 5.792], [6.324, 7.329, 6.362], [3.176, 3.6, 8.556], [0.069, 1.607, 11.818], [10.01, 9.25, 11.584], [2.758, 5.096, 13.377], [7.843, 4.937, 8.939], [9.776, 2.42, 5.426], [7.817, 8.16, 10.155], [1.589, 8.353, 9.143], [1.421, 3.504, 6.591], [3.222, 7.095, 7.627], [9.392, 0.453, 9.885], [3.409, 7.758, 6.149], [8.639, 8.682, 7.757], [10.185, 7.558, 16.482], [4.869, 7.239, 5.64], [3.548, 8.848, 10.894], [10.0, 7.893, 5.527], [8.78, 8.806, 6.108], [1.554, 0.051, 10.352], [7.026, 10.352, 8.964], [7.441, 2.338, 9.821], [0.222, 3.152, 11.268], [5.229, 4.565, 13.5], [1.712, 3.374, 10.748], [5.224, 0.85, 6.98], [3.758, 9.966, 8.666], [7.266, 2.36, 16.151], [3.973, 4.511, 10.994], [0.204, 5.249, 5.171], [0.657, 6.54, 7.409], [2.624, 9.462, 9.758], [5.748, 2.313, 6.459], [9.751, 3.404, 9.983], [6.544, 0.55, 17.862], [6.71, 2.259, 19.91], [8.336, 2.413, 23.591], [9.118, 6.328, 16.654], [7.681, 5.689, 18.039], [5.086, 4.259, 19.483], [5.202, 7.696, 19.455], [0.891, 7.503, 17.601], [5.269, 1.558, 11.847], [3.086, 5.918, 23.584], [10.622, 7.708, 19.57], [10.778, 2.416, 23.534], [4.145, 9.563, 19.398], [8.338, 5.912, 23.586], [3.08, 9.417, 23.588], [10.732, 7.669, 21.577], [9.483, 7.665, 23.164], [8.968, 4.086, 17.92], [6.896, 9.413, 22.063], [1.382, 2.324, 19.97], [9.484, 0.662, 23.166], [1.362, 6.01, 19.874], [8.009, 4.16, 21.774], [6.734, 5.626, 15.989], [9.338, 9.274, 19.604], [4.23, 0.664, 23.164], [5.482, 0.663, 21.579], [8.011, 0.661, 21.778], [5.583, 1.104, 16.065], [5.482, 7.662, 21.577], [4.23, 7.666, 23.161], [4.232, 4.165, 23.165], [10.621, 0.663, 19.417], [6.628, 9.417, 19.918], [1.558, 0.66, 17.94], [1.646, 5.918, 22.058], [7.944, 9.523, 18.23], [6.563, 5.977, 19.853], [6.896, 5.912, 22.062], [8.01, 7.664, 21.776], [5.482, 4.163, 21.581], [10.733, 0.664, 21.578], [1.388, 9.355, 19.876], [10.779, 5.917, 23.531], [2.496, 5.804, 18.045], [4.511, 9.66, 16.215], [4.068, 1.1, 17.68], [2.76, 7.668, 21.769], [2.761, 0.667, 21.772], [3.725, 7.657, 17.76], [6.895, 2.41, 22.064], [7.927, 2.395, 18.212], [1.644, 9.418, 22.058], [6.593, 7.732, 17.864], [5.258, 0.808, 19.508], [10.774, 9.418, 23.533], [1.647, 2.416, 22.06], [3.085, 2.417, 23.589], [6.48, 4.051, 18.112], [6.741, 8.133, 14.772], [9.283, 6.146, 19.364], [7.058, 2.443, 13.033], [5.521, 9.413, 23.531], [9.483, 4.161, 23.161], [5.527, 2.413, 23.537], [5.529, 5.917, 23.537], [8.331, 9.413, 23.596], [2.761, 4.166, 21.774], [4.026, 5.987, 19.601], [10.359, 4.212, 19.457], [10.733, 4.162, 21.575], [3.078, 9.751, 17.715], [2.107, 5.493, 16.055], [2.149, 0.506, 13.864], [4.065, 6.632, 15.095], [6.146, 2.003, 12.443], [4.833, 2.816, 15.38], [8.123, 6.668, 14.943], [1.811, 9.529, 15.622], [9.416, 2.419, 19.706], [3.768, 4.626, 15.279], [1.996, 6.715, 14.421], [1.996, 10.234, 14.701], [4.501, 6.746, 12.11], [2.598, 2.503, 18.369], [6.679, 3.841, 14.902], [3.8, 4.253, 17.721], [9.091, 0.703, 17.989], [9.186, 8.787, 16.803], [5.191, 7.726, 16.148], [8.267, 4.974, 13.907], [4.101, 2.498, 19.78], [7.807, 4.513, 11.4]]}, "run_times": ["melt and quench of 2 cells with the learned potential PET-MAD, 64 runs (165 atoms): 2,082 to 5,912 s each on 4 vCPUs (AMD EPYC, Intel Xeon).", "r²SCAN relaxation, 128 runs (165 atoms): 123 to 1,053 s each on 16 vCPUs (AMD EPYC, Intel Xeon).", "HSE06 single point, 4 runs (165 atoms): 531 to 640 s each on 16 vCPUs (AMD EPYC, Intel Xeon)."]}